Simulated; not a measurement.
{"formula": "MgIr3Ga2", "space_group": "P4/mmm", "property": "surface energy and work function", "of": {"face": "(0 0 1)", "terminations": ["Mg, with Ir at 1.62 Å beneath it as cut", "Ir, with Ga at 1.39 Å beneath it as cut"]}, "method": {"name": "r²SCAN on a slab", "program": "dft", "known_error": "In our r²SCAN tests, work functions were 0.2 eV too low on average and up to 0.7 (37 faces of 16 crystals), and five elements' mean surface energies within 21% of measurement; compounds' are untested."}, "notes": ["The surface stress is rough: in our test on one face of a metal, it went from 0.8 to 1.9 N/m with the mesh and the thickness.", "The cut breaks 43.3 Mg–Ir (2.69 Å) and 10.8 Mg–Ga (3.02 Å) bonds per nm², for the two new faces together.", "The slab's two sides differ, so its energy and stress are their means, and any pair of numbers is in the order of the terminations.", "The slab is bare and stoichiometric. A learned potential (PET-OMat) chose its cut and starting positions, from which r²SCAN relaxed it, with its middle held. A reconstruction may have been missed, and no other thickness was tried.", "The values leave out spin–orbit coupling."], "structure": {"cell": {"a": 3.039, "c": 9.136}, "sites": [["Mg", "1a", 0, 0, 0], ["Ir", "1d", 0.5, 0.5, 0.5], ["Ir", "2h", 0.5, 0.5, 0.1779], ["Ga", "2g", 0, 0, 0.3306]], "relaxed_in": "r²SCAN", "starting_structure": "a calculated one from the Alexandria database", "slab": {"atoms": 12, "thickness_A": 18.3, "surface_cell": {"a": 3.04, "b": 3.04, "gamma": 90.0}}}, "values": {"mean_surface_energy_J_per_m2": 2.24, "work_function_eV": [2.62, 4.82], "mean_tensile_surface_stress_averaged_over_directions_N_per_m": 1.3, "outer_atoms_move_out_from_slab_middle_A": [{"Mg": -0.04}, {"Ir": -0.12}]}, "ground_state": {"method": "r²SCAN", "program": "dft", "energy_above_hull_meV_per_atom": 16, "magnetic_order": "none"}, "notes_on_the_results": {"notes": ["Another cut of this face gives 2.34 J/m²."]}, "run_times": {"this_property": ["The learned potential PET-OMat, first guess at the structure, which DFT may not use (6 atoms): 8 s on 4 vCPUs (AMD EPYC).", "The learned potential PET-OMat, screening and relaxations of candidate slabs, 3 runs (at most 112 atoms): from 17 s (1 face) to 2.4 min (14 faces) on 16 vCPUs (Intel Xeon), summing to 3.3 min.", "r²SCAN relaxation in a fixed cell, 4 runs (cell with vacuum): from 14 s (12 atoms, 144 k-points, 4 steps) to 80 s (60 atoms, 36 k-points, 5 steps) on 16 vCPUs, summing to 2.5 min.", "r²SCAN single point, 5 runs: from 15 s (12 atoms, 1,782 k-points) to 2.0 min (60 atoms, 81 k-points, cell with vacuum) on 16 vCPUs, summing to 3.6 min.", "r²SCAN single point, 3 runs: from 16 s (6 atoms, 2,592 k-points) to 40 s (6 atoms, 2,790 k-points) on 4 vCPUs (AMD EPYC), summing to 92 s.", "Together these used 2.6 vCPU-hours.", "These runs were for 4 cuts of its faces together."]}}